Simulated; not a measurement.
{"material": "HfO2 with Nd on 18.8% of the cation sites and compensating vacancies on 4.69% of the O sites, stress-free", "series": ["HfO2 with 6 X on cation sites and 3 anion vacancies, in a cell of 32 formula units, stress-free: the element X changes", "HfO2 with 2n Nd on cation sites and n anion vacancies, in a cell of 32 formula units, stress-free: the number n changes", "Fluorite oxides with 6 Nd on cation sites and 3 anion vacancies, in a cell of 32 formula units, stress-free: the host changes"], "method": "Plane-wave PAW DFT in our DFT code, with static nuclei, in a neutral periodic cell of 32 formula units, Hf26Nd6O61. Structures were searched with the learned potential PET-MAD, which also proposed the steps, and relaxed on r²SCAN+rVV10's forces at the k-point (¼, ¼, ¼). Values in r²SCAN, PBEsol and LDA are each relaxed again in that functional, on its own lattice, and HSE06's are single points on the r²SCAN+rVV10 structures. Energies, gaps and charges are taken on four k-points that include Γ, after a search for lower electronic states, which also tries spin in the main method, and in the others if the gap is narrow. A gap is between the last filled and the first empty level there, a defect's included. The smooth cutoff is centred at 570 eV, or 510 eV in HSE06. The cell's edges are free and its angles held, but for the monoclinic phase's own. The polar phase's long axis is a, its polar and spacer layers alternate along b, and its polar axis is c. Space groups are those of the pure oxides. Each phase was tested for a plateau by relaxing its atoms further, towards 0.001 eV/Å, and then its cell if they moved, and any fall of over 0.5 meV per formula unit was kept. The cations are in one fixed quasi-random arrangement. The 4f shell of Nd is held in the core. Coordinations are Hoppe's effective ones, with their weighted bond lengths. PET-MAD tried each compensating vacancy or guest anion on each site in turn, separately in each stress-free phase. With several such vacancies that reaches only a few of their arrangements, so a phase's lowest one may lie several to tens of meV per formula unit under the one that is given. The search for the tetragonal phase leans against forms in which Hf and Zr lose their eighth bond, and of two searches for a sevenfold phase, one that keeps it whole is preferred to one that half collapses. Two cells' levels are lined up by the mean electrostatic potential at their O atoms. There is no vibrational, surface or interface energy.", "known_errors": ["The checks against measurements give mean differences, for r²SCAN+rVV10 unless another method is named. Our marks were set beforehand. A value's is in brackets, and changes between compositions or stresses have to be within 50% of their size, with 80% going the right way.", "The polar phase's lattice constants, against measured ones of HfO2 with Ce, Y or Zr and of ZrO2: 0.6% off on 16 values (mark 1%). This met our marks.", "The HSE06 gap, against a film of Hf0.5Zr0.5O2: 6% too high on 1 value (mark 10%). This met our marks.", "The tetragonal phase's energy over the monoclinic's at 0 K, against the heats of that change in hot HfO2 and ZrO2: 28% too high on 2 values (mark 30%); the change is 98% off. This missed our marks.", "Whether the dopants with which one lab found a high remanent polarisation (Y, La, Sr, Ba, Nd, Sm and Er) favour polar over monoclinic HfO2, at 6.25%, more than those with a low one (Al, Ga, In, Mg, Co and Ni): 42 of 42 pairs go the right way. This met our marks. The order within either group wasn't tested.", "Which way HfO2's phases move with more Y, Sr, Ba, Mg or Ce, against experiment: 5 of 6 go the right way. This met our marks. The wrong one is Mg's.", "Other dopants weren't checked, nor the effects of vacancies or strain.", "VASP's r²SCAN+rVV10 differs by 6% on 23 energies (of 36 meV per formula unit on average).", "In undoped crystals, on 33 energies (of 47 meV per formula unit on average), the differences from the RPA are 6% for r²SCAN+rVV10, 33% for r²SCAN, 13% for PBEsol, 35% for LDA and 50% for HSE06.", "A doped cell's stress-free phases are searched twice, the second time harder. So a lower form may remain.", "Another quasi-random arrangement of the dopants changed 84 energies between phases by 24% on average, and 28 meV per formula unit at most."], "doubts": ["Some of these results are doubtful; see the notes after them."], "energy_over_the_polar_phase_meV_per_formula_unit": {"monoclinic (P2₁/c)": {"r²SCAN+rVV10": 8.1, "r²SCAN": -6.5, "PBEsol": -3.8, "LDA": 11.4, "HSE06": -13.1, "methods_agree_on_the_sign": "no"}, "antipolar orthorhombic (Pbca)": {"r²SCAN+rVV10": 0.1, "r²SCAN": 2.1, "PBEsol": 1.6, "LDA": 0.6, "HSE06": 2.1, "methods_agree_on_the_sign": "too close to tell"}, "tetragonal (P4₂/nmc)": {"r²SCAN+rVV10": -80.5, "r²SCAN": -75.2, "PBEsol": -72.0, "LDA": -81.9, "HSE06": -75.4, "methods_agree_on_the_sign": "yes"}}, "lowest_of_these": {"r²SCAN+rVV10": "tetragonal", "r²SCAN": "tetragonal", "PBEsol": "tetragonal", "LDA": "tetragonal", "HSE06": "tetragonal"}, "r²SCAN+rVV10_over_the_polar_phase_in_two_other_quasi_random_arrangements_searched_once_meV_per_formula_unit": [{"monoclinic": -4.1, "antipolar": -10.4, "tetragonal": -80.7}, {"monoclinic": -2.5, "antipolar": -43.2, "tetragonal": -97.9}], "changes": {"from": "HfO2, stress-free", "the monoclinic (P2₁/c) phase's energy over the polar phase's, in meV per formula unit": {"r²SCAN+rVV10": 52.3, "r²SCAN": 55.2, "PBEsol": 57.0, "LDA": 61.0, "HSE06": 56.2, "methods_agree_on_the_sign": "yes"}, "the antipolar orthorhombic (Pbca) phase's energy over the polar phase's, in meV per formula unit": {"r²SCAN+rVV10": 19.9, "r²SCAN": 18.1, "PBEsol": 18.3, "LDA": 19.2, "HSE06": 15.5, "methods_agree_on_the_sign": "yes"}, "the tetragonal (P4₂/nmc) phase's energy over the polar phase's, in meV per formula unit": {"r²SCAN+rVV10": -161.8, "r²SCAN": -157.9, "PBEsol": -147.3, "LDA": -150.2, "HSE06": -152.6, "methods_agree_on_the_sign": "yes"}, "the polar phase's gap, in eV": {"r²SCAN+rVV10": -0.94, "r²SCAN": -0.87, "PBEsol": -0.81, "LDA": -0.85, "HSE06": -0.98, "methods_agree_on_the_sign": "yes"}, "the polar phase's last filled and first empty levels, in eV": {"HSE06": [0.03, -0.95]}}, "phases": {"polar orthorhombic (Pca2₁)": {"search": "PET-MAD relaxed 515 starts, of which 122 kept this phase, and r²SCAN+rVV10 refined 9.", "r²SCAN+rVV10": {"a_b_c_A": [5.268, 5.118, 5.164], "volume_per_cation_site_A3": 34.81, "by_element": {"Nd": {"coordination": 6.9, "bond_A": 2.381, "bader_charge_e": 2.21}, "Hf": {"coordination": 6.5, "bond_A": 2.129, "bader_charge_e": 2.71}, "O": {"coordination": 3.3, "bond_A": 2.152, "bader_charge_e": -1.37}}, "mean_anion_shifts_from_fluorite_A": {"tetragonal_along_a": 0.262, "polar_along_c": 0.198, "antipolar_along_c": 0.199}, "rms_shift_from_the_pure_phase_A": 0.31}, "r²SCAN": {"a_b_c_A": [5.285, 5.13, 5.179]}, "PBEsol": {"a_b_c_A": [5.261, 5.114, 5.159]}, "LDA": {"a_b_c_A": [5.213, 5.072, 5.116]}, "gap_eV": {"r²SCAN+rVV10": 4.04, "r²SCAN": 4.11, "PBEsol": 3.57, "LDA": 3.52, "HSE06": 5.16}, "lowest_sites_found": [{"what": "anion vacancy", "bonded_sites": ["Hf", "Nd", "Nd"], "nearest_dopant_A": 2.1, "nearest_vacancy_A": 5.9}, {"what": "anion vacancy", "bonded_sites": ["Hf", "Hf", "Hf"], "nearest_dopant_A": 3.5, "nearest_vacancy_A": 2.7}, {"what": "anion vacancy", "bonded_sites": ["Hf", "Hf", "Hf"], "nearest_dopant_A": 4.3, "nearest_vacancy_A": 2.7}]}, "monoclinic (P2₁/c)": {"search": "PET-MAD relaxed 443 starts, of which 169 kept this phase, and r²SCAN+rVV10 refined 18.", "r²SCAN+rVV10": {"a_b_c_A": [5.321, 5.186, 5.241], "angles_deg": [90.0, 90.0, 97.4], "volume_per_cation_site_A3": 35.85, "by_element": {"Nd": {"coordination": 6.5, "bond_A": 2.356, "bader_charge_e": 2.2}, "Hf": {"coordination": 6.3, "bond_A": 2.119, "bader_charge_e": 2.71}, "O": {"coordination": 3.2, "bond_A": 2.141, "bader_charge_e": -1.37}}}, "r²SCAN": {"a_b_c_A": [5.348, 5.209, 5.251], "angles_deg": [90.0, 90.0, 97.7]}, "PBEsol": {"a_b_c_A": [5.323, 5.193, 5.236], "angles_deg": [90.0, 90.0, 97.9]}, "LDA": {"a_b_c_A": [5.266, 5.144, 5.194], "angles_deg": [90.0, 90.0, 97.7]}, "gap_eV": {"r²SCAN+rVV10": 4.44, "r²SCAN": 4.46, "PBEsol": 3.95, "LDA": 3.93, "HSE06": 5.56}, "last_filled_and_first_empty_levels'_shifts_from_the_polar_phase_eV": {"HSE06": [-0.04, 0.35]}, "lowest_sites_found": [{"what": "anion vacancy", "bonded_sites": ["Hf", "Hf", "Nd"], "nearest_dopant_A": 2.1, "nearest_vacancy_A": 2.9}, {"what": "anion vacancy", "bonded_sites": ["Hf", "Hf", "Nd"], "nearest_dopant_A": 2.2, "nearest_vacancy_A": 2.9}, {"what": "anion vacancy", "bonded_sites": ["Hf", "Hf", "Nd"], "nearest_dopant_A": 2.2, "nearest_vacancy_A": 6.3}]}, "antipolar orthorhombic (Pbca)": {"search": "PET-MAD relaxed 451 starts, of which 182 kept this phase, and r²SCAN+rVV10 refined 8.", "r²SCAN+rVV10": {"a_b_c_A": [5.246, 5.12, 5.162], "volume_per_cation_site_A3": 34.66, "by_element": {"Nd": {"coordination": 6.7, "bond_A": 2.364, "bader_charge_e": 2.19}, "Hf": {"coordination": 6.5, "bond_A": 2.131, "bader_charge_e": 2.72}, "O": {"coordination": 3.3, "bond_A": 2.156, "bader_charge_e": -1.38}}}, "r²SCAN": {"a_b_c_A": [5.26, 5.135, 5.177]}, "PBEsol": {"a_b_c_A": [5.238, 5.118, 5.156]}, "LDA": {"a_b_c_A": [5.193, 5.075, 5.111]}, "gap_eV": {"r²SCAN+rVV10": 4.12, "r²SCAN": 4.23, "PBEsol": 3.73, "LDA": 3.66, "HSE06": 5.23}, "last_filled_and_first_empty_levels'_shifts_from_the_polar_phase_eV": {"HSE06": [-0.01, 0.05]}, "lowest_sites_found": [{"what": "anion vacancy", "bonded_sites": ["Hf", "Nd", "Nd"], "nearest_dopant_A": 2.1, "nearest_vacancy_A": 4.8}, {"what": "anion vacancy", "bonded_sites": ["Hf", "Hf", "Hf"], "nearest_dopant_A": 3.5, "nearest_vacancy_A": 3.0}, {"what": "anion vacancy", "bonded_sites": ["Hf", "Hf", "Nd"], "nearest_dopant_A": 2.1, "nearest_vacancy_A": 3.0}]}, "tetragonal (P4₂/nmc)": {"search": "PET-MAD relaxed 451 starts, of which 168 kept this phase, and r²SCAN+rVV10 refined 11.", "r²SCAN+rVV10": {"a_b_c_A": [5.18, 5.147, 5.158], "volume_per_cation_site_A3": 34.38, "by_element": {"Nd": {"coordination": 7.4, "bond_A": 2.405, "bader_charge_e": 2.22}, "Hf": {"coordination": 6.5, "bond_A": 2.132, "bader_charge_e": 2.72}, "O": {"coordination": 3.3, "bond_A": 2.158, "bader_charge_e": -1.38}}, "rms_shift_from_the_pure_phase_A": 0.4, "share_of_Hf_and_Zr_with_eight_bonds_of_those_that_vacancies_allow": 0.31}, "r²SCAN": {"a_b_c_A": [5.197, 5.162, 5.173]}, "PBEsol": {"a_b_c_A": [5.169, 5.141, 5.152]}, "LDA": {"a_b_c_A": [5.11, 5.104, 5.103]}, "gap_eV": {"r²SCAN+rVV10": 4.43, "r²SCAN": 4.48, "PBEsol": 3.94, "LDA": 3.82, "HSE06": 5.6}, "last_filled_and_first_empty_levels'_shifts_from_the_polar_phase_eV": {"HSE06": [0.14, 0.57]}, "note": "It's nearer to the cubic phase than to the tetragonal one, and that shift is from the cubic one.", "lowest_sites_found": [{"what": "anion vacancy", "bonded_sites": ["Hf", "Hf", "Hf", "Nd"], "nearest_dopant_A": 2.2, "nearest_vacancy_A": 3.7}, {"what": "anion vacancy", "bonded_sites": ["Hf", "Hf", "Hf", "Hf"], "nearest_dopant_A": 4.3, "nearest_vacancy_A": 5.8}, {"what": "anion vacancy", "bonded_sites": ["Hf", "Hf", "Hf", "Nd"], "nearest_dopant_A": 2.2, "nearest_vacancy_A": 3.7}]}, "non-polar orthorhombic (Pbcn)": {"search": "PET-MAD relaxed 523 starts, of which 27 kept this phase, and r²SCAN+rVV10 refined 5.", "not_found": "In r²SCAN+rVV10 it relaxed to a structure nearer to the tetragonal phase. It ended 0.49 Å rms from the pure tetragonal phase, with 9 atoms over 0.7 Å from its sites, and 39% of the way to the antipolar phase. That end lies at -11.0 meV per formula unit from the polar phase."}}, "r²SCAN+rVV10_structure_of_the_polar_phase": {"cell_A": [[10.537, 0.0, 0.0], [0.0, 10.236, 0.0], [0.0, 0.0, 10.328]], "fractional_positions": {"Nd": "0.0163 0.9949 0.9955; 0.2389 0.5174 0.2651; 0.5143 0.2299 0.2635; 0.4881 0.5071 0.5114; 0.4990 0.7564 0.7560; 0.7350 0.5052 0.2574", "Hf": "0.0150 0.0131 0.4847; 0.9827 0.2499 0.2426; 0.9824 0.2419 0.7454; 0.0183 0.5043 0.9988; 0.0020 0.5125 0.5020; 0.9804 0.7442 0.2450; 0.9860 0.7336 0.7487; 0.2355 0.0135 0.2476; 0.2338 0.0104 0.7344; 0.2618 0.2249 0.9795; 0.2562 0.2508 0.4963; 0.2313 0.5112 0.7528; 0.2684 0.7376 0.0007; 0.2369 0.7534 0.5164; 0.5184 0.0086 0.0071; 0.4995 0.0239 0.5248; 0.4889 0.2463 0.7634; 0.5155 0.5073 0.9960; 0.4915 0.7460 0.2307; 0.7609 0.0050 0.2421; 0.7403 0.0063 0.7432; 0.7710 0.2386 0.9937; 0.7667 0.2347 0.4982; 0.7357 0.4993 0.7524; 0.7692 0.7289 0.9890; 0.7603 0.7429 0.5155", "O": "0.1451 0.1587 0.1248; 0.1164 0.1530 0.3704; 0.1269 0.1390 0.6158; 0.1286 0.1447 0.8565; 0.0667 0.4120 0.1730; 0.1523 0.4074 0.4471; 0.0628 0.4074 0.6875; 0.1868 0.4034 0.9352; 0.1262 0.6630 0.1215; 0.1033 0.6561 0.3854; 0.1213 0.6348 0.6276; 0.1166 0.6355 0.8758; 0.0723 0.9132 0.1963; 0.1768 0.9156 0.4189; 0.0899 0.8862 0.6479; 0.1960 0.8875 0.8874; 0.3820 0.1171 0.1150; 0.3681 0.0889 0.3861; 0.3814 0.1396 0.6285; 0.3698 0.0924 0.8661; 0.3735 0.3572 0.3784; 0.3244 0.3656 0.6565; 0.4248 0.3353 0.9308; 0.3862 0.6131 0.1208; 0.3639 0.6800 0.3839; 0.3529 0.6325 0.6370; 0.3651 0.6011 0.8812; 0.3229 0.8540 0.1775; 0.3565 0.8945 0.6169; 0.4365 0.8401 0.9561; 0.6553 0.1261 0.1161; 0.6390 0.0833 0.3929; 0.6247 0.1423 0.6329; 0.6143 0.1355 0.8755; 0.5448 0.4190 0.1650; 0.6425 0.3594 0.4199; 0.5688 0.4059 0.6980; 0.6801 0.3963 0.9273; 0.6281 0.6557 0.1156; 0.6169 0.6961 0.3786; 0.6437 0.6270 0.6257; 0.6299 0.6277 0.8768; 0.5768 0.9166 0.1883; 0.6178 0.8891 0.5992; 0.6715 0.8925 0.8945; 0.8902 0.1102 0.1289; 0.8743 0.1226 0.3688; 0.8837 0.1003 0.6166; 0.8609 0.1079 0.8619; 0.8209 0.3340 0.1600; 0.9047 0.3610 0.4126; 0.8180 0.3360 0.6676; 0.9381 0.3337 0.9221; 0.8887 0.6127 0.1186; 0.8692 0.6280 0.3873; 0.8776 0.6074 0.6300; 0.8717 0.5895 0.8736; 0.8272 0.8481 0.1481; 0.8832 0.8775 0.4018; 0.8378 0.8464 0.6731; 0.9240 0.8237 0.9091"}}, "notes_on_the_results": {"doubts": ["The cell that is listed as the polar phase is strongly distorted, and lies 30% of the way to the tetragonal phase. The other energies count from it.", "The cell that is listed as the antipolar phase is strongly distorted, and lies 28% of the way to the polar phase.", "The cell that is listed as tetragonal is so only on average. It has distorted with the cell's own period, and only 31% of the Hf and Zr that could have eight bonds keep them. An undistorted tetragonal phase would lie higher."]}, "run_times": ["one phase's search with PET-MAD, and its r²SCAN+rVV10 relaxations in our DFT code, 20 runs (93 atoms): 1,195 to 10,345 s each on 8 vCPUs (AMD EPYC, Intel Xeon).", "tighter r²SCAN+rVV10 relaxations of the phases in our DFT code, 12 runs (93 atoms): 71 to 270 s each on 8 vCPUs (AMD EPYC, AMD EPYC 9755, Intel Xeon).", "r²SCAN+rVV10 single points in our DFT code, with a search for lower electronic states and Bader charges (93 atoms): 1,029 s on 16 vCPUs (Intel Xeon 6975P-C).", "the phases, bands and saddle relaxed again in r²SCAN, in our DFT code, with steps from PET-MAD (93 atoms): 1,191 s on 8 vCPUs (Intel Xeon).", "tighter r²SCAN relaxations of the phases in our DFT code (93 atoms): 260 s on 8 vCPUs (AMD EPYC).", "r²SCAN single points in our DFT code, with a search for lower electronic states (93 atoms): 245 s on 16 vCPUs (Intel Xeon).", "the phases, bands and saddle relaxed again in PBEsol, in our DFT code, with steps from PET-MAD (93 atoms): 608 s on 8 vCPUs (Intel Xeon).", "tighter PBEsol relaxations of the phases in our DFT code (93 atoms): 326 s on 8 vCPUs (Intel Xeon).", "PBEsol single points in our DFT code, with a search for lower electronic states (93 atoms): 250 s on 16 vCPUs (AMD EPYC).", "the phases, bands and saddle relaxed again in LDA, in our DFT code, with steps from PET-MAD (93 atoms): 297 s on 8 vCPUs (AMD EPYC).", "tighter LDA relaxations of the phases in our DFT code (93 atoms): 283 s on 8 vCPUs (Intel Xeon).", "LDA single points in our DFT code, with a search for lower electronic states (93 atoms): 135 s on 16 vCPUs (Intel Xeon).", "HSE06 single points in our DFT code, with a search for lower electronic states (93 atoms): 50 s on one H100.", "r²SCAN+rVV10 single points in our DFT code, with a search for lower electronic states, 2 runs (93 atoms): 118 to 176 s each on 16 vCPUs (AMD EPYC)."]}